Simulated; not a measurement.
{"material": "GaSe on SnS₂", "family": "stacked monolayers of unlike semiconductors", "design": {"first": "SnS2", "second": "GaSe"}, "what": "The band offsets of one monolayer on another. The barrier for an electron is the second sheet's conduction edge less the first's, and for a hole the first's valence edge less the second's. Where a sheet's two faces are of different elements, the one named last faces the other sheet. A polar sheet's free structure may be given either way up. No sheet's stability was tested. Structures are Cartesian, in Å.", "method": "Each free sheet is relaxed in r²SCAN+rVV10 within its structure type, after a rough relaxation in PBEsol. Its band edges against the vacuum are HSE06's, with r²SCAN's shift by spin–orbit coupling. A slightly strained common cell, relaxed in r²SCAN+rVV10, adds the dipole that joining makes. It stands for a twisted or incommensurate stack, on which the spacing and binding depend. The sheets' mixing of states and screening of each other are left out, as are excitons, and an alloy is one ordered cell. All is in VASP, without spin polarisation.", "check_against_measurements": {"summary": "No barrier for electrons was scored against a measurement in this family. Five between dichalcogenides of Mo, W or Pt were missed by 0.07 eV on average (Baranowski 2017, Li 2021, Catanzaro 2023, Zhao 2024, Zhang 2025). The one that was found for another sheet, from MoS₂ into BN, is converted from two measurements for holes that disagree (Xing 2020, Huberich 2026), and the calculation is 1.3 eV under their mean. The barrier for holes failed its check, mostly through doubtful measurements that it missed by up to 2.8 eV, as from WSe₂ into SnS₂ (Zribi 2019). It was 0.4 to 0.5 eV too small into BN from three dichalcogenides (Ulstrup 2019, Sushko 2020, Magorrian 2022), and 0.4 too large from MoSe₂ into PbI₂ (Xiao 2020). From WS₂ into GaS it is 0.97 eV, against 0.58 for stoichiometric GaS and 0.92 for a sulphur-poor film (Lu 2021). The least change below is a guess from those misses. No binding energy was checked.", "properties": {"barrier for electrons": {"bar": "unchecked", "least_change_taken_as_resolved": "0.6 eV"}}, "failed": {"barrier for holes": "an error in a change of 1.12 eV, against a bar of 0.35 and 1.07 for predicting no change, mostly through three doubtful measurements among nine"}}, "first": {"name": "SnS2", "formula": "SnS2", "structure_type": "octahedra, like CdI₂", "edges_against_the_facing_vacuum_eV": {"r2SCAN": {"valence": -7.094, "conduction": -5.125}, "HSE06": {"valence": -7.396, "conduction": -4.936}, "HSE06_with_spin_orbit_shift": {"valence": -7.391, "conduction": -4.934}}, "edges_in_this_cell's_zone": ["0.28 Å⁻¹ from Γ", "M"], "gap_eV": 2.457, "least_direct_gap_eV": 2.74, "vacuum_rise_from_far_to_facing_side_eV": 0.0, "before_relaxing": {"symbols": ["S", "Sn", "S"], "cell": [[3.4892, 0.0, 0.0], [-1.7446, 3.021736, 0.0], [0.0, 0.0, 16.753491]], "positions": [[-0.0, 2.014491, 7.0], [0.0, 0.0, 8.376745], [1.7446, 1.007245, 9.753491]]}, "relaxed": {"symbols": ["S", "Sn", "S"], "cell": [[3.656027, 0.0, 0.0], [-1.828014, 3.166213, 0.0], [0.0, 0.0, 16.933342]], "positions": [[-0.0, 2.110808, 7.0], [-0.0, 0.0, 8.466671], [1.828014, 1.055404, 9.933342]]}}, "second": {"name": "GaSe", "formula": "GaSe", "structure_type": "like GaSe, with pairs of bonded cations", "edges_against_the_facing_vacuum_eV": {"r2SCAN": {"valence": -6.069, "conduction": -3.491}, "HSE06": {"valence": -6.356, "conduction": -3.353}, "HSE06_with_spin_orbit_shift": {"valence": -6.333, "conduction": -3.35}}, "edges_in_this_cell's_zone": ["0.28 Å⁻¹ from Γ", "Γ"], "gap_eV": 2.983, "least_direct_gap_eV": 3.05, "vacuum_rise_from_far_to_facing_side_eV": 0.0, "before_relaxing": {"symbols": ["Se", "Ga", "Ga", "Se"], "cell": [[3.7268, 0.0, 0.0], [-1.8634, 3.227503, 0.0], [0.0, 0.0, 18.655148]], "positions": [[0.0, 2.151669, 7.0], [0.0, 0.0, 8.107574], [0.0, 0.0, 10.547574], [0.0, 2.151669, 11.655148]]}, "relaxed": {"symbols": ["Se", "Ga", "Ga", "Se"], "cell": [[3.751026, 0.0, 0.0], [-1.875513, 3.248484, 0.0], [0.0, 0.0, 18.760122]], "positions": [[-0.0, 2.165656, 7.0], [-0.0, 0.0, 8.164081], [-0.0, 0.0, 10.596041], [-0.0, 2.165656, 11.760122]]}}, "alignment": "type II, with electrons in SnS₂ and holes in GaSe, 1.44 eV apart", "barriers_from_first_into_second_eV": {"electron": 1.544, "hole": -1.018}, "stack": {"principal_strains": [[0.0131, 0.0131], [-0.0126, -0.0126]], "spacing_A": 3.519, "rigid_binding_meV_per_A2": 12.15, "rise_of_second_sheet_by_the_dipole_eV": -0.04, "before_relaxing": {"symbols": ["S", "Sn", "S", "S", "Sn", "S", "S", "Sn", "S", "S", "Sn", "S", "S", "Sn", "S", "S", "Sn", "S", "S", "Sn", "S", "Se", "Ga", "Ga", "Se", "Se", "Ga", "Ga", "Se", "Se", "Ga", "Ga", "Se", "Se", "Ga", "Ga", "Se", "Se", "Ga", "Ga", "Se", "Se", "Ga", "Ga", "Se", "Se", "Ga", "Ga", "Se"], "cell": [[9.799416, 0.0, 0.0], [4.899709, 8.486544, 0.0], [0.0, 0.0, 25.032464]], "positions": [[9.799417, 5.657697, 7.0], [11.199334, 7.274181, 8.466671], [9.099459, 7.678302, 9.933342], [9.099458, 2.020606, 7.0], [10.499375, 3.63709, 8.466671], [8.3995, 4.041212, 9.933342], [6.299625, 4.445333, 7.0], [7.699542, 6.061817, 8.466671], [5.599667, 6.465939, 9.933342], [5.599667, 0.808243, 7.0], [6.999583, 2.424727, 8.466671], [4.899708, 2.828849, 9.933342], [2.799834, 3.23297, 7.0], [4.19975, 4.849454, 8.466671], [11.899292, 5.253576, 9.933342], [6.999584, 8.082424, 7.0], [3.499792, 1.212363, 8.466671], [1.399917, 1.616485, 9.933342], [13.299209, 6.87006, 7.0], [0.0, 0.0, 8.466671], [7.699541, 0.404122, 9.933342], [10.109417, 5.827696, 18.032464], [12.209292, 6.231817, 16.868383], [12.209292, 6.231817, 14.436423], [10.109417, 5.827696, 13.272342], [7.309583, 3.402969, 18.032464], [9.409458, 3.80709, 16.868383], [9.409458, 3.80709, 14.436423], [7.309583, 3.402969, 13.272342], [4.50975, 0.978242, 18.032464], [6.609625, 1.382363, 16.868383], [6.609625, 1.382363, 14.436423], [4.50975, 0.978242, 13.272342], [6.609626, 7.040059, 18.032464], [8.709501, 7.444181, 16.868383], [8.709501, 7.444181, 14.436423], [6.609626, 7.040059, 13.272342], [3.809792, 4.615333, 18.032464], [5.909667, 5.019454, 16.868383], [5.909667, 5.019454, 14.436423], [3.809792, 4.615333, 13.272342], [10.809375, 2.190606, 18.032464], [3.109834, 2.594727, 16.868383], [3.109834, 2.594727, 14.436423], [10.809375, 2.190606, 13.272342], [12.909251, 8.252423, 18.032464], [0.31, 0.17, 16.868383], [0.31, 0.17, 14.436423], [12.909251, 8.252423, 13.272342]]}, "relaxed": {"symbols": ["S", "Sn", "S", "S", "Sn", "S", "S", "Sn", "S", "S", "Sn", "S", "S", "Sn", "S", "S", "Sn", "S", "S", "Sn", "S", "Se", "Ga", "Ga", "Se", "Se", "Ga", "Ga", "Se", "Se", "Ga", "Ga", "Se", "Se", "Ga", "Ga", "Se", "Se", "Ga", "Ga", "Se", "Se", "Ga", "Ga", "Se", "Se", "Ga", "Ga", "Se"], "cell": [[9.799416, 0.0, 0.0], [4.899709, 8.486544, 0.0], [0.0, 0.0, 25.209331]], "positions": [[9.800128, 5.658914, 7.0], [11.198221, 7.274066, 8.45037], [9.09832, 7.676402, 9.906759], [9.100824, 2.0205, 7.000349], [10.499459, 3.638166, 8.449924], [8.405328, 4.043594, 9.902143], [6.300277, 4.444029, 7.002156], [7.699934, 6.06191, 8.451035], [5.593057, 6.463122, 9.90125], [5.597285, 0.808621, 7.001038], [6.999866, 2.425052, 8.450987], [4.900321, 2.829739, 9.904508], [2.800894, 3.233618, 7.002099], [4.19894, 4.849995, 8.453318], [11.898973, 5.254119, 9.905686], [6.998915, 8.080117, 7.000305], [3.50049, 1.210747, 8.451531], [1.403182, 1.609645, 9.895013], [13.298525, 6.871799, 7.001014], [0.000464, -0.00037, 8.447754], [7.697751, 0.411238, 9.895363], [10.109831, 5.828231, 18.209331], [12.209183, 6.236995, 17.025602], [12.20964, 6.231371, 14.60081], [10.10881, 5.828941, 13.41496], [7.310507, 3.402009, 18.208673], [9.410851, 3.809948, 17.025198], [9.409125, 3.809799, 14.60112], [7.307186, 3.3996, 13.419007], [4.50859, 0.978561, 18.208578], [6.605414, 1.381107, 17.025471], [6.607188, 1.382498, 14.600818], [4.508746, 0.978398, 13.415435], [6.610009, 7.039741, 18.208408], [8.710358, 7.442968, 17.024671], [8.710429, 7.444522, 14.600714], [6.614551, 7.041503, 13.42137], [3.80979, 4.61582, 18.207548], [5.913965, 5.016321, 17.026026], [5.910832, 5.017017, 14.599878], [3.81101, 4.615762, 13.415929], [10.808429, 2.190762, 18.208189], [3.105598, 2.593567, 17.026029], [3.109161, 2.59499, 14.600005], [10.805345, 2.194417, 13.426806], [12.909469, 8.253571, 18.208328], [0.312159, 0.168967, 17.025574], [0.310866, 0.168871, 14.602274], [12.911401, 8.248087, 13.426764]]}}, "run_times": ["r²SCAN+rVV10 relaxation of a free sheet in VASP, on 9×9 k-points, 2 runs (3 to 4 atoms): 256 to 320 s each on 16 vCPUs (AMD EPYC).", "r²SCAN and HSE06 bands of a free sheet in VASP, on 18×18 k-points (3 atoms): 174 s on 16 vCPUs (Intel Xeon).", "r²SCAN bands of a free sheet with spin–orbit coupling in VASP, on 36×36 k-points (3 atoms): 240 s on 16 vCPUs (Intel Xeon).", "r²SCAN and HSE06 bands of a free sheet in VASP, on 12×12 k-points (4 atoms): 232 s on 16 vCPUs (AMD EPYC).", "r²SCAN bands of a free sheet with spin–orbit coupling in VASP, on 24×24 k-points (4 atoms): 278 s on 16 vCPUs (AMD EPYC).", "r²SCAN+rVV10 search for the stack's spacing in VASP, on 3×3 k-points (49 atoms): 1,963 s on 16 vCPUs (AMD EPYC).", "r²SCAN+rVV10 relaxation of the stack in VASP, on 3×3 k-points (49 atoms): 1,709 s on 16 vCPUs (AMD EPYC).", "r²SCAN+rVV10 energy and dipole of the stack in VASP, on 3×3 k-points (49 atoms): 926 s on 16 vCPUs (AMD EPYC).", "r²SCAN+rVV10 energy and dipole of the stack's lower sheet in VASP, on 3×3 k-points (21 atoms): 392 s on 16 vCPUs (AMD EPYC).", "r²SCAN+rVV10 energy and dipole of the stack's upper sheet in VASP, on 3×3 k-points (28 atoms): 646 s on 16 vCPUs (AMD EPYC)."]}